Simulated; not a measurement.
{"formula": "LaAu5S4", "space_group": "P-1", "property": "Bader charges", "method": {"name": "r²SCAN, with Bader's analysis of the density", "program": "our DFT code", "known_error": "In our tests on over 100 crystals, our DFT code's and VASP's mean charges of an element differed by 0.01 e in the median, and by about 0.3 e at most, in perchlorates, where our DFT code's match a calculation with all the electrons."}, "notes": ["Sites are numbered by element in the order of the structure's list, and are given only where an element's atoms differ by 0.05 e or more.", "A Bader charge is not an oxidation state: in a salt it's usually smaller, and in an alloy it also counts how the atoms share the space.", "Our own script averages the atoms' charges, and gives any maximum of the density on a bond between two like atoms of a non-metal or metalloid to those atoms.", "The values leave out spin–orbit coupling.", "The remaining notes are on the crystal's structure and ground state.", "The gap in r²SCAN is typically 20 to 30% too narrow, by our tests.", "With spin–orbit coupling a gap in r²SCAN is usually too narrow, so it needn't be nearer the real one than the gap without."], "structure": {"cell": {"a": 4.51, "b": 7.112, "c": 7.604, "alpha": 74.98, "beta": 88.55, "gamma": 86.12}, "sites": [["La", "1a", 0, 0, 0], ["Au", "1b", 0, 0, 0.5], ["Au", "2i", 0.1697, 0.5159, 0.7952], ["Au", "2i", 0.4412, 0.2674, 0.5114], ["S", "2i", 0.1875, 0.2289, 0.2496], ["S", "2i", 0.4939, 0.2425, 0.8207]], "relaxed_in": "r²SCAN", "starting_structure": "a calculated one from the Alexandria database"}, "values": {"mean_charges_e": {"La": 1.98, "Au": 0.13, "S": -0.66}, "charges_of_unlike_sites_e": {"Au1": 0.06, "Au2": 0.13, "Au3": 0.17, "S1": -0.54, "S2": -0.77}, "mean_basin_volumes_Å3": {"La": 22.2, "Au": 24.3, "S": 22.9}}, "ground_state": {"method": "r²SCAN", "program": "our DFT code", "energy_above_hull_meV_per_atom": 89, "magnetic_order": "none"}, "run_times": {"this_property": ["Our DFT code, r²SCAN single point with Bader charges (10 atoms, 180 k-points): 11 s on 16 vCPUs (AMD EPYC)."]}}